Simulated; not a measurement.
{"formula": "KBaB5O9", "space_group": "P2_1/c", "property": "relaxed structure and ground state", "method": {"name": "PBE", "program": "dft", "in_general": "The crystal is relaxed with density functional theory in a plane-wave PAW code, using PBE, a GGA functional, with spin. DFT starts from a learned potential's guess (PET-MAD or PET-OMat) where that lies near the starting structure, and from the starting structure too where the guess goes far. A few collinear magnetic orders are tried wherever a moment survives, and the relaxation keeps the starting symmetry unless such an order lowers it. All this is at 0 K, for perfectly ordered crystals, without zero-point energy, spin–orbit coupling, a Hubbard U or long-range dispersion forces."}, "values": {"volume_Å3_per_atom": 13.0, "density_g_per_cm3": 2.99, "formation_energy_eV_per_atom": -2.554, "band_gap_eV": 5.0, "least_direct_gap_eV": 5.03, "magnetic_order": "none"}, "structure": {"cell": {"a": 6.746, "b": 14.71, "c": 8.661, "beta": 104.46}, "sites": [["K", "4e", 0.0311, 0.0852, 0.3325], ["Ba", "4e", 0.4107, 0.7321, 0.4544], ["B", "4e", 0.0448, 0.1567, 0.8534], ["B", "4e", 0.084, 0.2412, 0.61], ["B", "4e", 0.2959, 0.5635, 0.7263], ["B", "4e", 0.3316, 0.1156, 0.7278], ["B", "4e", 0.4249, 0.5479, 0.187], ["O", "4e", 0.0056, 0.1906, 0.0046], ["O", "4e", 0.0169, 0.7301, 0.7707], ["O", "4e", 0.0909, 0.5769, 0.6964], ["O", "4e", 0.2453, 0.1858, 0.5989], ["O", "4e", 0.2589, 0.1334, 0.8689], ["O", "4e", 0.2857, 0.0245, 0.6598], ["O", "4e", 0.3687, 0.6355, 0.1679], ["O", "4e", 0.3649, 0.0249, 0.26], ["O", "4e", 0.4377, 0.6327, 0.7291]], "relaxed_in": "PBE", "starting_structure": "a measured one from the Crystallography Open Database", "before_relaxation": {"space_group": "P2_1/c", "cell": {"a": 6.668, "b": 14.511, "c": 8.419, "beta": 105.09}, "sites": [["K", "4e", 0.0321, 0.0855, 0.3367], ["Ba", "4e", 0.4094, 0.7298, 0.4426], ["B", "4e", 0.044, 0.1542, 0.8642], ["B", "4e", 0.084, 0.2439, 0.6209], ["B", "4e", 0.295, 0.5611, 0.7278], ["B", "4e", 0.335, 0.1143, 0.7321], ["B", "4e", 0.42, 0.5474, 0.1748], ["O", "4e", 0.0111, 0.1848, 0.0195], ["O", "4e", 0.0153, 0.7304, 0.7581], ["O", "4e", 0.0897, 0.5746, 0.6933], ["O", "4e", 0.2464, 0.1877, 0.6057], ["O", "4e", 0.2609, 0.1304, 0.878], ["O", "4e", 0.2828, 0.0259, 0.6571], ["O", "4e", 0.362, 0.6354, 0.1487], ["O", "4e", 0.3672, 0.0254, 0.271], ["O", "4e", 0.4356, 0.6317, 0.7207]]}}, "measured": ["Measured at an unlisted temperature: a = 6.668 Å, b = 14.511 Å, c = 8.419 Å and β = 105.09° (Mutailipu et al., Inorganic Chemistry, 2016; COD 4348978). The relaxed volume is 5.8% larger. In the measured cell, the relaxed fractional coordinates put every atom within 0.16 Å of its measured place."], "notes_on_the_results": {"notes": ["Relaxed KBaB₅O₉: space group P2_1/c, 64 atoms in the primitive cell, 13.00 Å³ per atom, 2.99 g/cm³", "Neighbours: K has 8 O at 2.64 to 3.20 Å [1 more O at 3.64 Å]. Ba has 8 O at 2.75 to 2.98 Å [distorted BaO₈ hexagonal bipyramid]. B1 and B4 have 4 O at 1.45 to 1.53 Å. B2, B3 and B5 have 3 O at 1.34 to 1.42 Å. O1 has 2 B at 1.37 and 1.48 Å (135° apart), 1 Ba at 2.98 Å and 1 K at 3.20 Å. O2 and O4 have 2 B at 1.38 to 1.53 Å (121° apart), 1 Ba at 2.76 to 2.79 Å and 1 K at 2.82 to 2.85 Å. O3 and O8 have 2 B at 1.36 to 1.49 Å (123 to 134° apart) and 1 K at 2.64 to 2.73 Å. O5 has 2 B at 1.45 and 1.46 Å (120° apart) and 1 Ba at 2.78 Å. O6 has 2 B at 1.40 and 1.47 Å (124° apart) and 2 K at 2.69 and 3.06 Å. O7 has 1 B at 1.34 Å, 2 Ba at 2.75 and 2.81 Å and 1 K at 2.80 Å. O9 has 2 B at 1.39 and 1.53 Å (122° apart) and 2 Ba at 2.76 and 2.82 Å. The shortest K–B distance is 3.09 Å, Ba–B 3.27 Å and K–K 3.94 Å.", "Formation energy: −2.554 eV per atom, from bcc K (space group Im-3m), bcc Ba (space group Im-3m), α-rhombohedral B (space group R-3m) and O₂ molecules.", "Magnetism: no moments survive from a start with parallel spins.", "Band gap (PBE): 5.00 eV, indirect, from a point near k = (0.25, 0, 0.24) to Γ. The least direct gap is 5.03 eV, at Γ. Here k is in the reciprocal axes of the conventional cell."]}, "run_times": {"this_calculation": ["The learned potential PET-MAD, first guess at the structure, which DFT may not use (64 atoms): 30 s on 4 vCPUs (AMD EPYC).", "PBE single point, 2 runs (64 atoms): 64 s (12 k-points, spin-polarised) and 1.7 min (48 k-points) on 16 vCPUs (Intel Xeon).", "PBE relaxation (64 atoms, 12 k-points, 8 steps): 17 s on 16 vCPUs (AMD EPYC).", "PBE single point with band energies, 2 runs (64 atoms, 12 k-points): 29 s (bands at 47 k-points) and 52 s (bands at 25 k-points) on 16 vCPUs.", "Together these used 73 vCPU-minutes."]}}